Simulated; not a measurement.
{"formula": "CoNi5", "space_group": "Cmmm", "property": "magnetic moments under pressure", "method": {"name": "r²SCAN, from cells of slightly less and more volume with the shape and atoms relaxed, at 0 K", "program": "dft", "known_error": "In our tests of r²SCAN on three strongly magnetic metals, the net moment's fall with pressure was within 12% of the measured one in two of them, but three times too small in YFe₂, and in 29 crystals whose d ln m/d ln V was 1 or more, another meta-GGA found no magnetic order in half, and typically differed by a factor of two in the rest."}, "notes": ["The remaining notes are on the crystal's structure and ground state.", "r²SCAN puts the magnetic metals Cr, Fe and Co too low in energy beside many of their compounds, so one that has been made can seem unstable, most of all where that element is among its competing phases.", "r²SCAN can give a metal moments that are too large, or that the real one lacks, and can choose the wrong order."], "structure": {"cell": {"a": 3.487, "b": 10.456, "c": 3.474}, "sites": [["Co", "2a", 0, 0, 0], ["Ni", "2c", 0.5, 0, 0.5], ["Ni", "4i", 0, 0.3353, 0], ["Ni", "4j", 0, 0.1668, 0.5]], "relaxed_in": "r²SCAN", "starting_structure": "a calculated one from the Alexandria database"}, "values": {"log_moment_slope_with_log_volume": 0.59, "hydrostatic_bulk_modulus_GPa": 217}, "ground_state": {"method": "r²SCAN", "program": "dft", "energy_above_hull_meV_per_atom": 11, "magnetic_order": "ferromagnetic"}, "notes_on_the_results": {"notes": ["With 2% less and more volume (steps of 0.02 in ln V), and the shape and atoms relaxed, in the same magnetic order, the pressure changes by +4.56 and −4.13 GPa, which is a bulk modulus of 217 GPa. Each 1% of volume changes a by 0.35%, b by 0.30% and c by 0.35%.", "The integral of the spin density's size, which is 1.13 μB per atom, changes by −1.25% when squeezed and by +1.11% when stretched, so d ln m/d ln V is 0.59. The net moment changes by −0.052 and +0.043 μB per formula unit."]}, "run_times": {"this_property": ["r²SCAN relaxation in a fixed cell, 6 runs (6 atoms, 1,344 k-points, spin-polarised): from 17 s (1 step) to 34 s (3 steps) on 16 vCPUs (AMD EPYC), summing to 2.5 min."]}}